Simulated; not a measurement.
{"formula": "Ti6RhBi2", "space_group": "P-62m", "property": "magnetic moments under pressure", "method": {"name": "r²SCAN, from cells of slightly less and more volume with the shape and atoms relaxed, at 0 K", "program": "dft", "known_error": "In our tests of r²SCAN on three strongly magnetic metals, the net moment's fall with pressure was within 12% of the measured one in two of them, but three times too small in YFe₂, and in 29 crystals whose d ln m/d ln V was 1 or more, another meta-GGA found no magnetic order in half, and typically differed by a factor of two in the rest."}, "notes": ["The values leave out spin–orbit coupling."], "caution": "The crystal's structure or ground state is in some doubt; see the notes after the results.", "structure": {"cell": {"a": 7.482, "c": 3.506}, "sites": [["Ti", "3f", 0.3869, 0, 0], ["Ti", "3g", 0.7577, 0, 0.5], ["Rh", "1a", 0, 0, 0], ["Bi", "2d", "1/3", "2/3", 0.5]], "relaxed_in": "r²SCAN", "starting_structure": "a calculated one from the Open Quantum Materials Database"}, "values": {"log_moment_slope_with_log_volume": 5.28, "hydrostatic_bulk_modulus_GPa": 105}, "ground_state": {"method": "r²SCAN", "program": "dft", "energy_above_hull_meV_per_atom": 83, "magnetic_order": "antiferromagnetic"}, "notes_on_the_results": {"notes": ["With 2% less and more volume (steps of 0.02 in ln V), and the shape and atoms relaxed, in the same magnetic order, the pressure changes by +2.21 and −2.00 GPa, which is a bulk modulus of 105 GPa. Each 1% of volume changes a by 0.27% and c by 0.46%.", "The integral of the spin density's size, which is 0.40 μB per atom, changes by −10.99% when squeezed and by +10.13% when stretched, so d ln m/d ln V is 5.28.", "The remaining notes are on the crystal's structure and ground state.", "Only some starts reach its moments, and DFT often gives such a metal moments that the real one lacks, so this one's may not be real.", "In its magnetic order, a distortion shifts atoms by up to 0.02 Å, which is averaged out in the structure that is given."]}, "run_times": {"this_property": ["r²SCAN relaxation in a fixed cell, 6 runs (18 atoms, 245 k-points, spin-polarised): from 87 s (2 steps) to 2.5 min (5 steps) on 16 vCPUs, summing to 11 min."]}}